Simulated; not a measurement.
{"formula": "LaY3Sc4O12", "space_group": "Pm", "property": "large polarons", "method": {"name": "r²SCAN, by Fröhlich's model and Feynman's solution of it, from the band masses, the Born charges and the vibrations at Γ", "program": "dft", "known_error": "In our tests on six simple semiconductors and halides, the electrons' coupling lay within 20% of the value that follows from measurements in five (listed by Devreese, arXiv:cond-mat/0004497) and was half of it in CuCl (whose measured phonon we took from memory), and holes, edges of d or f bands and compounds of Pb, Bi or Po weren't tested."}, "notes": ["Masses are in electron masses, at the polar phonons' energy from each band edge, and α is the Fröhlich coupling. The model leaves out short-range forces, which can trap a carrier whatever its α.", "Here k is in the reciprocal vectors of the cell that is given.", "The remaining notes are on the crystal's structure and ground state.", "The gap in r²SCAN is typically 20 to 30% too narrow, by our tests."], "structure": {"cell": {"a": 5.485, "b": 7.959, "c": 5.741, "beta": 90.03}, "sites": [["La", "1a", -0.0026, 0, -0.0031], ["Y", "1a", 0.4645, 0, 0.5071], ["Y", "1b", 0.5029, 0.5, 0.3874], ["Y", "1b", 0.9655, 0.5, 0.8802], ["Sc", "2c", 0.4833, 0.255, 0.9462], ["Sc", "2c", 0.9872, 0.2538, 0.4437], ["O", "1a", 0.5825, 0, 0.8931], ["O", "1a", 0.8588, 0, 0.4116], ["O", "1b", 0.115, 0.5, 0.5], ["O", "1b", 0.3539, 0.5, 0.0059], ["O", "2c", 0.1847, 0.1944, 0.7431], ["O", "2c", 0.3008, 0.1888, 0.2579], ["O", "2c", 0.6844, 0.3206, 0.645], ["O", "2c", 0.7941, 0.3178, 0.139]], "relaxed_in": "r²SCAN", "starting_structure": "a calculated one from the Materials Project"}, "values": {"electron_frohlich_coupling": 4.25, "electron_polaron_binding_meV": 319, "electron_polaron_mass_m_e": null, "hole_frohlich_coupling": 3.48, "hole_polaron_binding_meV": 260, "hole_polaron_mass_m_e": null, "mean_longitudinal_polar_phonon_meV": 70}, "ground_state": {"method": "r²SCAN", "program": "dft", "energy_above_hull_meV_per_atom": 20, "magnetic_order": "none"}, "notes_on_the_results": {"notes": ["ε∞ is 4.42 and ε₀ is 27.3, and 1/ε∞ − 1/ε₀, as a mean over directions, is 0.189. The longitudinal polar modes that screen most lie between 39 and 85 meV.", "Electrons, at Γ: the conductivity mass is 2.4, and α uses ⟨√m⟩² = 2.5. Summed over the polar modes, α is 4.25, and with a mean phonon of 71 meV the length √(ħ/2mω) is 4.6 Å. The polaron is bound by 319 meV, and its mass is 9.0. With the band's anisotropy, the coupling adds to the polaron's mass, to first order, as α = 5.33 would in a round band. By direction and band, the masses run from about 1.3 to 13 or more, so one mass stands for them only roughly. So heavy a carrier, with so short a length, may really be a small polaron, which this model doesn't describe. The band is no ellipsoid, and by a rough estimate its warping could change the polaron's mass by over a fifth. So the polaron's mass counts as no value. Another valley at a point near k = (0.5, 0.38, −0.5), 0.11 eV further from the gap, is left out.", "Holes, at Γ: the conductivity mass is 2.0, and α uses ⟨√m⟩² = 1.7. Summed over the polar modes, α is 3.48, and with a mean phonon of 71 meV the length √(ħ/2mω) is 5.6 Å. The polaron is bound by 260 meV, and its mass is 5.7. With the band's anisotropy, the coupling adds to the polaron's mass, to first order, as α = 4.77 would in a round band. By direction and band, the masses run from about 0.49 to 4.0 or more, so one mass stands for them only roughly. So heavy a carrier, with so short a length, may really be a small polaron, which this model doesn't describe. The band is no ellipsoid, and by a rough estimate its warping could change the polaron's mass by over a fifth. So the polaron's mass counts as no value. Another valley at a point near k = (0, 0.15, 0.5), 0.10 eV further from the gap, is left out. By another interpolation of the bands, summed over the whole zone with any other valleys, the conductivity mass is about 2.2 instead.", "Each band within 0.12 eV of an edge is calculated out to 0.4 Å⁻¹ from it, and interpolated smoothly between the calculated directions. The conductivity mass is from the carriers' mean squared speed in those bands, by Boltzmann's weights. Their kT is set to two fifths of the phonons' energy, so that a parabolic band's current would be carried at that energy.", "For the coupling and the range of masses, a band is taken as a parabola in each direction, which understates α and the polaron's mass where it flattens further out. Where it doesn't reach the phonons' energy, the parabola is fitted where it comes nearest to that, and is rough. In the coupling, a split-off band counts by its Boltzmann factor at 300 K, or is left out if it's over 0.04 eV away and flat in some direction. A polaron's mass is the conductivity mass times the factor that Feynman's whole solution gives for the ellipsoid that best fits its band."]}, "run_times": {"this_property": ["r²SCAN DFPT Γ-point phonons, permittivity and Born charges with their ground state (20 atoms, 36 k-points, further k-points of its own for the field's response): 3.3 min on 4 vCPUs (Intel Xeon 6975P-C).", "r²SCAN single point with band energies (20 atoms, 36 k-points, bands at 105 k-points): 20 s on 16 vCPUs (AMD EPYC).", "r²SCAN single point with band energies, 6 runs (20 atoms, 36 k-points): from 18 s to 21 s (both of those: bands at 9 k-points) on 4 vCPUs (AMD EPYC), summing to 1.9 min.", "r²SCAN single point with band energies (20 atoms, 36 k-points, bands at 169 k-points): 2.3 min on 4 vCPUs (Intel Xeon).", "Together these used 35 vCPU-minutes."]}}